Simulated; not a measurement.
{"formula": "Zr4MnNiP2", "space_group": "Pm", "property": "magnetic ground state among collinear orders", "method": {"name": "r²SCAN", "program": "dft", "known_error": "On metals of V to Ni other than oxides and halides in our tests, it told rightly whether a magnet has a net moment or is an antiferromagnet in 82 of 96, made strong magnets' net moments 14% too large on average, and gave moments to 13 of 22 that have no magnetic order. Its competing phases and elements may have used any of our builds. Put on one zero, their energies agreed within 0.13 meV per atom in nine of ten, but about one magnetic run in fifty ended in another state."}, "notes": ["The moments are spins alone, and a site's is that within a sphere whose radius is about 0.4 of its atom's shortest bond.", "A label such as Zr1 counts that element's sites, in the structure's order.", "Plain r²SCAN's moments in the antiferromagnetic metals that we tested were about right where the measured ones are large, but 1 to 2 μB too high where those are about 2 μB or less. Plain r²SCAN also gives moments, small or large, to many metals that have no magnetic order."], "caution": "Some of these results are doubtful; see the notes after them.", "values": {"magnetic_order": "antiferromagnetic", "kind_of_order_is_decided_in_this_method": true, "net_moment_μB_per_formula_unit": 0.0, "site_moments_μB": {"Zr1": [0.14, -0.14], "Zr3": [0.15, -0.15], "Zr4": [0.21, -0.21], "Mn": [2.91, -2.91], "Ni": [0.12, -0.12]}, "list_of_orders": [{"order": "the ground state's order (spins opposed in none of the Mn–Mn pairs at 3.66 Å, none at 5.31 Å and all at 7.54 Å)", "energy_meV_per_magnetic_atom": -15.4}, {"order": "spins opposed in none of the Mn–Mn pairs at 3.66 Å, none at 5.31 Å and half at 7.54 Å", "energy_meV_per_magnetic_atom": -8.3}, {"order": "parallel spins", "energy_meV_per_magnetic_atom": 0}, {"order": "spins opposed in none of the Mn–Mn pairs at 3.66 Å, all at 5.31 Å and none at 7.54 Å", "energy_meV_per_magnetic_atom": 70}, {"order": "spins opposed in all of the Mn–Mn pairs at 3.66 Å, none at 5.31 Å and none at 7.54 Å", "energy_meV_per_magnetic_atom": 139}]}, "structure": {"cell": {"a": 5.306, "b": 3.66, "c": 7.542, "beta": 110.23}, "sites": [["Zr", "1a", 0, 0, 0], ["Zr", "1a", 0.4973, 0, 0.4887], ["Zr", "1b", 0.065, 0.5, 0.6366], ["Zr", "1b", 0.569, 0.5, 0.1438], ["Mn", "1a", 0.4213, 0, 0.8571], ["Ni", "1b", 0.136, 0.5, 0.28], ["P", "1a", 0.9302, 0, 0.354], ["P", "1b", 0.6453, 0.5, 0.7754]], "relaxed_in": "r²SCAN", "starting_structure": "a calculated one from the Open Quantum Materials Database"}, "ground_state": {"method": "r²SCAN", "program": "dft", "energy_above_hull_meV_per_atom": 60}, "notes_on_the_results": {"notes": ["By their coarse meshes of k-points, the list's energies can be several meV off.", "Spins are parallel out to 7.32 Å, and opposed in all of the Mn–Mn pairs at 7.54 Å and in all at 7.57 Å. The spins form alternating (001) layers, 7.1 Å apart.", "This is the lowest state found from 12 collinear starts. The list's distances and energies, per Mn, are from rougher runs with fewer k-points, on the structure relaxed from parallel spins. With the two compared states relaxed and with the full k-points, this state lies 17.7 meV per Mn below parallel spins. The list leaves out further states, from +76 up."]}}